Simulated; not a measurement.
{"formula": "Pd2TiAl", "space_group": "P4/mmm", "property": "Bader charges", "method": {"name": "r²SCAN, with Bader's analysis of the density", "program": "our DFT code", "known_error": "In our tests on over 100 crystals, our DFT code's and VASP's mean charges of an element differed by 0.01 e in the median, and by about 0.3 e at most, in perchlorates, where our DFT code's match a calculation with all the electrons."}, "notes": ["A Bader charge is not an oxidation state: in a salt it's usually smaller, and in an alloy it also counts how the atoms share the space.", "Our own script averages the atoms' charges, and gives any maximum of the density on a bond between two like atoms of a non-metal or metalloid to those atoms.", "Electrons between the atoms, as in an electride, count as an atom's unless the density has a maximum there.", "The remaining notes are on the crystal's structure and ground state.", "r²SCAN can give a metal moments that are too large, or that the real one lacks, and can choose the wrong order."], "structure": {"cell": {"a": 2.907, "c": 7.025}, "sites": [["Pd", "2g", 0, 0, 0.2735], ["Ti", "1c", 0.5, 0.5, 0], ["Al", "1d", 0.5, 0.5, 0.5]], "relaxed_in": "r²SCAN", "starting_structure": "a calculated one from the Alexandria database"}, "values": {"mean_charges_e": {"Pd": -1.58, "Ti": 1.29, "Al": 1.87}, "mean_basin_volumes_Å3": {"Pd": 21.1, "Ti": 11.1, "Al": 6.1}}, "ground_state": {"method": "r²SCAN", "program": "our DFT code", "energy_above_hull_meV_per_atom": 20, "magnetic_order": "antiferromagnetic"}, "notes_on_the_results": {"notes": ["The remaining notes are on the crystal's structure and ground state.", "The crystal lies 20 meV per atom above another structure of this formula, one from the Materials Project in space group Fm-3m."]}, "run_times": {"this_property": ["Our DFT code, r²SCAN single point with Bader charges (8 atoms, 1,728 k-points, spin-polarised): 38 s on 16 vCPUs (Intel Xeon)."]}}